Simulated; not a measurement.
{"formula": "Fe4Pd15Ag", "space_group": "P4/mmm", "property": "electric field gradients and quadrupole couplings", "method": {"name": "r²SCAN", "program": "dft", "known_error": "In our tests on 74 crystals, none a known magnet or with a U, 83 quadrupole couplings lay typically 10% from the measured ones, but small ones can be far off, and in four salts with nearly degenerate d orbitals Fe's Mössbauer splittings were mostly 1.6 to 3 times too large."}, "notes": ["The gradients are those of the magnetic state, whose order, uneven filling of the orbitals or slight distortion can give a site a gradient or an asymmetry that the structure's symmetry forbids. An NQR line leaves out the hyperfine field of that order, which would split it.", "The remaining notes are on the crystal's structure and ground state.", "r²SCAN puts the magnetic metals Cr, Fe and Co too low in energy beside many of their compounds, so one that has been made can seem unstable, most of all where that element is among its competing phases.", "r²SCAN can give a metal moments that are too large, or that the real one lacks, and can choose the wrong order."], "caution": "Some of these results are doubtful; see the notes after them.", "structure": {"cell": {"a": 3.883, "c": 19.361}, "sites": [["Fe", "2g", 0, 0, 0.2007], ["Fe", "2g", 0, 0, 0.4009], ["Pd", "1c", 0.5, 0.5, 0], ["Pd", "2e", 0, 0.5, 0.5], ["Pd", "2h", 0.5, 0.5, 0.2044], ["Pd", "2h", 0.5, 0.5, 0.4012], ["Pd", "4i", 0, 0.5, 0.1067], ["Pd", "4i", 0, 0.5, 0.3027], ["Ag", "1a", 0, 0, 0]], "relaxed_in": "r²SCAN", "starting_structure": "a calculated one from the Alexandria database"}, "values": {"sites": null}, "ground_state": {"method": "r²SCAN", "program": "dft", "energy_above_hull_meV_per_atom": 15, "magnetic_order": "ferromagnetic"}, "notes_on_the_results": {"notes": ["The gradients are for atoms at rest. Vzz is the tensor's principal value of largest size, in 10²¹ V/m², and η its asymmetry. C_Q is the size of eQVzz/h, for ¹⁰⁵Pd, which has spin 5/2 and Q = +660 mb (Stone, IAEA, INDC(NDS)-0833, 2021). A site's number counts its element's sites in the structure's order. None is given as a value, since a gradient at Pd didn't settle.", "The gradient at Pd1 didn't settle, since its Vzz of about +1.30 changes by 0.39 on a coarser mesh of k-points.", "At Pd2, Vzz = −2.87 at right angles to c and η = 0.11, so ¹⁰⁵Pd has C_Q = 45.8 MHz and its highest NQR line at 13.7 MHz.", "At Pd3, Vzz = −2.66 along c and η = 0, so ¹⁰⁵Pd has C_Q = 42.5 MHz and its highest NQR line at 12.7 MHz.", "At Pd4, Vzz = −2.71 along c and η = 0, so ¹⁰⁵Pd has C_Q = 43.3 MHz and its highest NQR line at 13.0 MHz.", "At Pd5, Vzz = −1.69 at right angles to c and η = 0.85, so ¹⁰⁵Pd has C_Q = 27.0 MHz and its highest NQR line at 7.31 MHz. A coarser mesh of k-points changes it by 6%.", "At Pd6, Vzz = −2.65 at right angles to c and η = 0.06, so ¹⁰⁵Pd has C_Q = 42.3 MHz and its highest NQR line at 12.7 MHz.", "By Löwdin's projections, Pd2's d orbitals hold 9.35 electrons, and dxy + dx²−y² − (dxz + dyz)/2 − dz² is +0.01, with z along the axis of Vzz; Pd3's d orbitals hold 9.34 electrons, and dxy + dx²−y² − (dxz + dyz)/2 − dz² is +0.02, with z along the axis of Vzz; Pd4's d orbitals hold 9.35 electrons, and dxy + dx²−y² − (dxz + dyz)/2 − dz² is 0.00, with z along the axis of Vzz. These counts move charge from anions to cations, so they compare only between sites with like neighbours, and to about 0.03 electron. A positive imbalance makes Vzz more positive, but uneven p orbitals, which aren't counted, often outweigh it.", "Vzz at other sites: Fe1 −0.45, Fe2 −0.17, Ag +1.40.", "At another element's site that isn't called unsure, a coarser mesh of k-points may change the gradient by up to a quarter, or by 0.04 × 10²¹ V/m² where it is small."]}, "run_times": {"this_property": ["r²SCAN single point with electric field gradients, 2 runs (20 atoms, spin-polarised): 1.8 min (324 k-points) and 2.6 min (676 k-points) on 16 vCPUs (Intel Xeon).", "r²SCAN single point (20 atoms, 784 k-points, spin-polarised): 3.9 min on 16 vCPUs (Intel Xeon).", "Together these used 2.2 vCPU-hours."]}}